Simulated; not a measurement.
{"formula": "TaNi3", "space_group": "P2_1/m", "property": "relaxed structure and ground state", "method": {"name": "MS2", "program": "VASP 6.6.1", "in_general": "The crystal is relaxed with density functional theory in VASP, a plane-wave PAW code, using MS2, a meta-GGA functional, with spin. DFT starts from a learned potential's guess (PET-MAD or PET-OMat) where that lies near the starting structure, and from the starting structure too where the guess goes far. A few collinear magnetic orders are tried wherever a moment survives, and the relaxation keeps the starting symmetry unless such an order lowers it. All this is at 0 K, for perfectly ordered crystals, without zero-point energy, spin–orbit coupling, a Hubbard U or long-range dispersion forces. VASP gives the energies, forces and stresses, and our own optimiser moves the atoms and the cell, with the stress corrected for the finite cutoff. In our tests, runs on one structure settled in states up to 0.17 eV per atom apart, and volumes were up to 8% too small."}, "structure": {"cell": {"a": 4.482, "b": 5.053, "c": 8.523, "beta": 100.92}, "sites": [["Ta", "2e", 0.1122, 0.25, 0.3779], ["Ta", "2e", 0.2895, 0.25, 0.8724], ["Ni", "2e", 0.702, 0.25, 0.1266], ["Ni", "2e", 0.8662, 0.25, 0.6236], ["Ni", "4f", 0.2054, 0.0015, 0.1232], ["Ni", "4f", 0.3863, 0.5031, 0.6267]], "relaxed_in": "MS2", "starting_structure": "a calculated one from the Materials Project", "before_relaxation": {"space_group": "P2_1/m", "cell": {"a": 4.5, "b": 5.078, "c": 8.564, "beta": 100.88}, "sites": [["Ta", "2e", 0.1125, 0.25, 0.3782], ["Ta", "2e", 0.2895, 0.25, 0.8725], ["Ni", "2e", 0.7021, 0.25, 0.1266], ["Ni", "2e", 0.8658, 0.25, 0.6238], ["Ni", "4f", 0.2058, 0.0013, 0.1232], ["Ni", "4f", 0.3859, 0.5026, 0.6267]]}}, "values": {"volume_Å3_per_atom": 11.85, "density_g_per_cm3": 12.51, "formation_energy_eV_per_atom": -0.322, "band_gap_eV": 0.0, "magnetic_order": "none"}, "notes_on_the_results": {"notes": ["Relaxed TaNi₃: space group P2_1/m, 16 atoms in the primitive cell, 11.85 Å³ per atom, 12.51 g/cm³", "Neighbours: Ta1 has 12 Ni at 2.53 to 2.61 Å [anticuboctahedron]. Ta2 has 12 Ni at 2.53 to 2.59 Å [cuboctahedron]. Ni1 has 4 Ta (2 at 2.53, 1 at 2.54 and 1 at 2.57 Å) and 8 Ni at 2.54 to 2.59 Å [cuboctahedron]. Ni2 has 8 Ni at 2.51 to 2.66 Å and 4 Ta (2 at 2.53, 1 at 2.55 and 1 at 2.56 Å) [anticuboctahedron]. Ni3 has 8 Ni at 2.51 to 2.59 Å and 4 Ta at 2.56 to 2.61 Å [cuboctahedron]. Ni4 has 8 Ni at 2.50 to 2.66 Å and 4 Ta (1 at 2.55, 1 at 2.56 and 2 at 2.58 Å) [anticuboctahedron]. The shortest Ta–Ta distance is 3.54 Å.", "Formation energy: −0.322 eV per atom, from bcc Ta (space group Im-3m) and ferromagnetic fcc Ni (space group Fm-3m).", "Magnetism: no moments. No lower state came from starting with parallel spins.", "Band gap (MS2): none, so it is a metal. The density of states at the Fermi level, averaged over about 0.1 eV, is 0.42 per eV per atom."]}, "run_times": {"this_calculation": ["VASP, MS2 single point (16 atoms, 24 k-points, spin-polarised, light settings): 30 min on 4 vCPUs (AMD EPYC).", "VASP, MS2 single point, 4 runs (16 atoms): from 13 min (120 k-points, light settings) to 43 min (120 k-points, spin-polarised, light settings) on 16 vCPUs, summing to 1.8 h.", "The learned potential PET-OMat, finite-difference Hessian to precondition DFT's relaxation (16 atoms): 11 s on 4 vCPUs (AMD EPYC).", "VASP, MS2 relaxation (16 atoms, 108 k-points, 3 steps): 54 min on 16 vCPUs (AMD EPYC).", "VASP, MS2 single point with band energies (16 atoms, 270 k-points, bands at 206 k-points): 34 min on 32 vCPUs (Intel Xeon).", "Together these used 63 vCPU-hours."]}}